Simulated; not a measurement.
{"formula": "Ge2SeS", "space_group": "Pmc2_1", "property": "piezoelectric response", "method": {"name": "r²SCAN+rVV10, from the Berry phases and stresses of strained cells, the Born charges and the vibrations at Γ, at 0 K, with the response to a field in r²SCAN", "program": "dft", "known_error": "In our tests of r²SCAN on three crystals like wurtzite, d₃₃ was 2 to 20% from the measured one, and a soft crystal's coefficients, or those whose electrons' and atoms' parts largely cancel, can be much further off."}, "notes": ["The coefficients are the independent ones of one domain, in Voigt's notation, with x along a and y in the plane of a and b. e is for a held strain, and d for a free crystal.", "The remaining notes are on the crystal's structure and ground state.", "The gap in r²SCAN+rVV10 is typically 20 to 30% too narrow, by our tests."], "values": {"largest_longitudinal_e_C_per_m2": 0.54, "largest_longitudinal_d_pC_per_N": 11.9, "largest_shear_d_pC_per_N": 10.4, "size_of_hydrostatic_d_pC_per_N": 9.6, "largest_longitudinal_g_mV_m_per_N": 67.6, "largest_thickness_coupling_k2_percent": 3.5, "largest_shear_thickness_coupling_k2_percent": 1.8, "largest_clamped_film_e31f_C_per_m2": 0.2, "largest_harvesting_figure_GPa": 0.2, "e_C_per_m2": {"e15": -0.05, "e24": -0.01, "e31": 0.05, "e32": -0.02, "e33": -0.54}, "d_pC_per_N": {"d15": -2.4, "d24": -0.6, "d31": 2.2, "d32": 0.1, "d33": -11.9}, "elastic_constants_GPa": {"C11": 97.3, "C12": 37.0, "C13": 13.3, "C22": 40.0, "C23": 8.9, "C33": 48.3, "C44": 18.5, "C55": 20.3, "C66": 40.4}}, "structure": {"cell": {"a": 3.703, "b": 4.499, "c": 10.748}, "sites": [["Ge", "2a", 0, 0.1086, 0], ["Ge", "2b", 0.5, 0.3558, 0.2485], ["Se", "2a", 0, 0.2617, 0.7685], ["S", "2b", 0.5, 0.2392, 0.4682]], "relaxed_in": "r²SCAN+rVV10", "starting_structure": "a calculated one from the Materials Project"}, "ground_state": {"method": "r²SCAN+rVV10", "program": "dft", "energy_above_hull_meV_per_atom": 31, "magnetic_order": "none"}, "notes_on_the_results": {"notes": ["The longitudinal e is largest in size along c, at −0.54 C/m². Of that, −0.13 comes from the electrons with the atoms held, and −0.41 from the atoms' shifts, to which the vibration at 176 cm⁻¹ (51% Se and 48% Ge, by kinetic energy) gives −1.00.", "A plate's most nearly longitudinal thickness vibration has a coupling k² of up to 3.5%, with the plate's normal along c. Along it, the static permittivity with the cell held is 19.1, and the stiffness against stretching is 48 GPa. A shear thickness vibration's k² is up to 1.8%, with the normal along (x, y, z) = (0.56, 0.00, 0.83). Its motion is along (x, y, z) = (−0.66, 0.00, 0.75), with an e of 0.29 C/m² in size and a stiffness at zero field of 26.2 GPa. The static permittivity along that normal is 19.9.", "In a film that its substrate holds in the plane, the transverse coefficient e₃₁,f, which is the charge on its faces for a stretch in the plane, is up to 0.20 C/m² in size, with the film's normal along c. With that normal, e₃₁,f is +0.20 C/m² for a stretch along (x, y, z) = (1.00, 0.00, 0.00), against +0.08 for one across that. Of the +0.20, +0.19 comes from the electrons with the atoms held, and +0.01 from the atoms' shifts. The harvesting figure e₃₁,f²/ε is up to 0.2 GPa, with the normal along c, where the film's relative permittivity is 19.8.", "In size, the largest longitudinal d is 11.9 pC/N, along c. The largest voltage coefficient g of a plate with electrodes on its faces, which is d over the free crystal's permittivity, both along its normal, is 67.6 mV m/N, along c. The largest shear coefficient of any cut is 10.4 pC/N in size, with the field along (x, y, z) = (0.61, 0.00, 0.80), and the shear in a plane that contains the field. The hydrostatic coefficient, which is the polarisation that an equal pressure on all sides gives, is 9.6 pC/N in size. For a field along the polar axis, in whichever sense gives the larger result, the least of the three principal strain coefficients is −2.2 pC/N."]}, "run_times": {"this_property": ["r²SCAN+rVV10 finite-difference Γ-point phonons with their ground state (8 atoms, 120 k-points): 42 s on 16 vCPUs (AMD EPYC).", "r²SCAN DFPT permittivity and Born charges with their ground state (8 atoms, 120 k-points, 360-point k-mesh for the density and further k-points of its own for the field's response): 6.0 min on 4 vCPUs (Intel Xeon Platinum 8488C).", "r²SCAN+rVV10 single point with Berry-phase polarisation, 7 runs (8 atoms, 216 k-points): 40 s to 2.1 min each on 4 vCPUs, summing to 11 min.", "Together these used 79 vCPU-minutes."]}}